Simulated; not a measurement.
{"formula": "SmCrO3", "space_group": "Pnma", "property": "the elastic constants, and the bulk, shear and Young's moduli, in a hybrid", "method": {"name": "small strains in a hybrid, starting from the crystal as relaxed in r²SCANh", "program": "dft", "run_in": "r²SCANh", "as_run": ["The DFT code strained the relaxed crystal in r²SCANh. Its stresses aren't corrected for its coarse k-mesh, since we make no such correction for a magnetic insulator."], "in_general": "The crystal is strained slightly along each independent direction, in the hybrid that relaxed it and its own magnetic order. Each cell's atoms are relaxed on a coarse k-mesh, and r²SCAN's change of stress on a fine one corrects for that, except in a magnetic or correlated insulator, or where a strain nearly closes r²SCAN's gap. The moduli are Hill's means at 0 K. The DFT code relaxes the crystal and each strained cell's atoms, and gives the stresses. Our own scripts combine them and fit the constants.", "caveats": ["Our PAW files hold the 4f electrons of Sm in the core, as those of a trivalent ion, so its 4f moments and levels are left out unless a method treats that shell by name."]}, "notes": ["The DFT code strained the relaxed crystal in r²SCANh. Its stresses aren't corrected for its coarse k-mesh, since we make no such correction for a magnetic insulator."], "structure": {"cell": {"a": 5.517, "b": 7.627, "c": 5.338}, "sites": [["Sm", "4c", 0.0559, 0.25, 0.4865], ["Cr", "4a", 0, 0, 0], ["O", "4c", 0.4756, 0.25, 0.5892], ["O", "8d", 0.2053, 0.5469, 0.7031]], "relaxed_in": "r²SCANh", "starting_structure": "a calculated one from the Materials Project"}, "values": {"bulk_modulus_in_GPa": 207, "shear_modulus_in_GPa": 106, "Young's_modulus_in_GPa": 271}, "notes_on_the_results": {"notes": ["Elastic constants in GPa (atoms relaxed under strains of about 1%, x along a and y in the plane of a and b): C₁₁ = 298, C₁₂ = 124, C₁₃ = 171, C₂₂ = 377, C₂₃ = 134, C₃₃ = 334, C₄₄ = 102, C₅₅ = 123, C₆₆ = 122.", "A polycrystal, by Hill's mean: bulk modulus 207 GPa, shear modulus 106 GPa, Young's modulus 271 GPa, Poisson's ratio 0.28."]}, "run_times": {"this_calculation": ["r²SCANh relaxation in a fixed cell for the elastic constants, 7 runs (20 atoms, 24 k-points, spin-polarised): from 5.2 min (4 steps) to 14 min (5 steps) on 16 vCPUs, summing to 61 min."]}}